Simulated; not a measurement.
{"material": "amorphous SiO₂/largely crystalline HfO₂ with an oxide layer of Al", "family": "dipole layers between amorphous silica and largely crystalline hafnia", "design": {"dopant": "Al", "codopant": null, "share": 50}, "added_cations_1e14_per_cm2": {"Al": 7.26}, "method": "Learned potentials made this structure. NEP89 quenched the two films, and PET-MAD relaxed them, and then, with every mass set to 25 u, melted the middle of the stack at 5000 K, held it at 3200 K for 4.5 ps, cooled it to 1400 K in 9 ps and then to 100 K, and relaxed it. r²SCAN at 500 eV (PAW, Γ point, dipole correction) then relaxed it for up to 12 steps, towards 0.12 eV/Å. Atoms tagged 0 stayed where the potentials put them, and those tagged 2 moved as one body. The undoped stacks' and crystalline oxides' values were calculated beforehand in the DFT code, with the same PAW files. A threshold shift is the vacuum step of a blank, which is the same stack with a layer of HfO₂, less this stack's.", "check_against_measurements": "This method missed its check: for six elements, differences between mean shifts were 0.32 V off, where 0.25 was allowed and predicting no change gives 0.44. That supports a large change's direction, and not its size. The other quantities are unchecked. Measured with Al alone, in other stacks: +40 mV for each 10¹⁴/cm² (Suarez-Segovia et al., IEEE Electron Device Letters), and +0.12 V for 0.56 nm of its oxide (Zheng et al., IEEE Transactions on Electron Devices, 2022).", "limits": "There is no silicon channel, gate metal or fixed charge, and the layer was put at the interface by hand. The potentials have no explicit long-range electrostatics. PET-MAD's energies favour large dipoles more than r²SCAN's do, so it probably exaggerates differences between layers. The slab's free faces can set its gap. The melt's height is fixed by an assumed volume for each oxide, which the added thickness mostly repeats.", "note": "This is one small glass. Its step scatters from glass to glass by 0.6 to 1.2 V, depending on the layer, so only the mean of many is a prediction. A state's shares are as the DFT code divides it among the atoms, and another division would give other shares.", "zero_of_the_shifts": "The blank only adds HfO₂ to HfO₂, which should shift nothing, yet its vacuum step lies 0.26 ± 0.05 V from that of the stack with no layer, for an unknown cause. So the zero of these shifts is unsure by about that much, and those from the blank were mostly more negative than the measured ones.", "threshold_shift_of_all_cells_V": {"mean": 0.183, "standard_error": 0.08, "cells": 128, "mean_from_the_stack_with_no_layer": 0.448}, "r2SCAN": {"vacuum_step_hafnia_less_silica_eV": -2.632, "slab_gap_eV": 3.649, "highest_filled_state_shares": {"O": 0.95, "Si": 0.01, "Hf": 0.01, "Al": 0.03}, "lowest_empty_state_shares": {"O": 0.4, "Si": 0.0, "Hf": 0.6, "Al": 0.0}, "threshold_shift_V": 1.015, "largest_force_left_eV_per_angstrom": 0.085, "dopants": {"Al": {"effective_coordination_number": 4.17, "oxygen_bond_angstrom": 1.802, "share_of_its_oxygens_on_Si": 0.27, "share_of_its_oxygens_on_Hf": 0.81}}, "Si_O_Si_bridges": 42, "oxygens_on_one_Si": 12, "O_O_bonds": 0}, "structure_from_the_learned_potentials": {"cell_angstrom": [10.5, 10.5, 28.0], "elements": "O O O O Si O Si O O O O O Si O O Si Si Si O Si Si O O O Si O Si O O Si O O O Si O O O O O Si Si O O Si O O O O O Si Si O O O O O O Si Si O Si O O O Si Si O O Si O O Si O O Hf Hf O O O O O O O O O Hf Hf O Hf O Hf Hf Hf Hf O O Hf O Hf O O O O O O O O Hf Hf O Hf Hf Hf O O O Hf O O O O O O Hf O Hf O O O O O O Hf Hf O O O Hf O O O O Hf Hf O O Al O O Al O Al O O Al Al O Al O O Al Al O O", "tags": "10110000110111101011100100001110110111110001000101110100000011100101001011211212112221121211122221221211121222221122222121121111121221211112221211111111111111111111", "positions_angstrom": [[1.981, 6.923, 10.157], [8.443, 6.073, 7.712], [5.56, 3.338, 10.831], [5.131, 9.874, 11.73], [9.724, 2.888, 8.194], [2.887, 0.908, 7.898], [4.263, 3.494, 6.866], [10.034, 6.24, 5.702], [0.781, 9.186, 10.021], [9.923, 1.562, 11.834], [4.219, 4.968, 6.199], [9.172, 6.368, 10.519], [3.669, 1.761, 9.127], [4.472, 7.639, 10.356], [3.033, 2.186, 15.757], [7.697, 0.242, 5.723], [8.609, 1.946, 10.968], [8.454, 5.959, 6.079], [7.26, 1.032, 11.153], [3.985, 3.675, 11.088], [4.285, 8.465, 11.767], [3.634, 6.554, 8.061], [2.22, 6.694, 5.896], [8.092, 4.041, 18.158], [1.938, 1.7, 6.812], [7.77, 4.581, 5.489], [6.352, 8.117, 5.983], [4.83, 7.526, 5.839], [7.361, 4.784, 9.564], [5.992, 0.174, 10.598], [6.553, 5.436, 12.085], [3.028, 2.708, 6.11], [8.924, 8.817, 8.857], [8.801, 5.454, 9.186], [8.655, 2.882, 7.006], [9.1, 1.975, 9.41], [4.658, 7.512, 13.007], [3.82, 3.861, 12.679], [3.101, 2.376, 10.554], [6.428, 2.971, 15.482], [7.491, 9.409, 8.366], [9.236, 10.458, 5.28], [0.541, 7.594, 7.797], [10.324, 1.824, 13.394], [6.641, 9.567, 5.251], [3.904, 3.24, 8.458], [10.012, 4.357, 8.828], [6.678, 9.553, 9.707], [6.643, 8.289, 7.566], [3.482, 6.53, 9.682], [6.861, 4.276, 11.026], [9.671, 3.148, 13.967], [7.672, 0.173, 7.357], [9.157, 8.61, 15.442], [0.144, 10.117, 7.564], [0.609, 8.67, 5.396], [5.844, 3.1, 6.695], [0.024, 8.908, 8.645], [0.727, 7.261, 6.197], [7.322, 1.73, 5.171], [9.309, 6.978, 12.079], [8.129, 3.394, 11.544], [3.71, 5.081, 10.337], [1.306, 0.767, 5.639], [0.179, 10.134, 5.934], [1.446, 8.137, 11.082], [0.671, 2.4, 7.612], [9.378, 5.864, 13.296], [3.73, 6.478, 6.463], [7.495, 7.1, 5.437], [4.973, 0.917, 9.556], [7.357, 3.101, 6.078], [2.337, 5.657, 18.636], [2.41, 0.853, 18.148], [7.378, 7.11, 22.401], [0.611, 6.028, 14.985], [6.686, 9.74, 14.772], [8.526, 1.861, 22.829], [7.1, 9.084, 17.986], [8.852, 3.612, 21.016], [9.758, 0.119, 17.161], [10.073, 8.76, 19.126], [3.276, 5.357, 22.826], [0.878, 3.608, 20.823], [0.839, 8.86, 22.781], [0.81, 0.043, 18.671], [9.064, 2.23, 17.61], [8.527, 8.859, 22.829], [6.312, 3.455, 18.74], [6.127, 3.613, 20.816], [2.717, 3.784, 14.326], [5.613, 5.932, 13.769], [5.919, 7.279, 18.506], [7.378, 3.611, 22.402], [3.282, 8.864, 22.825], [6.086, 8.862, 22.77], [4.718, 8.863, 21.296], [7.766, 2.297, 16.085], [9.97, 8.861, 21.307], [3.281, 1.861, 22.825], [5.233, 5.325, 18.921], [3.597, 3.611, 21.008], [5.473, 3.506, 16.847], [4.402, 7.178, 17.085], [2.0, 8.73, 18.006], [3.602, 7.111, 21.016], [6.878, 6.958, 14.757], [4.717, 1.863, 21.295], [7.381, 0.109, 22.402], [0.837, 1.862, 22.784], [9.969, 1.862, 21.308], [2.131, 3.609, 22.406], [5.989, 0.139, 18.674], [7.401, 1.626, 18.718], [8.85, 7.114, 21.01], [6.081, 5.362, 22.773], [2.131, 7.111, 22.406], [6.128, 7.109, 20.814], [0.88, 7.114, 20.822], [1.407, 10.113, 15.679], [3.601, 0.113, 21.009], [1.396, 4.978, 13.575], [2.682, 8.85, 11.851], [2.136, 0.11, 22.407], [1.5, 1.872, 13.703], [2.989, 8.709, 16.215], [10.289, 5.422, 19.227], [10.194, 1.636, 19.244], [2.954, 3.441, 18.111], [0.833, 5.365, 22.774], [4.917, 8.898, 19.224], [8.524, 5.363, 22.825], [4.715, 5.36, 21.298], [3.727, 5.087, 17.098], [6.085, 1.864, 22.769], [4.867, 1.908, 19.125], [10.388, 6.879, 17.187], [1.068, 7.122, 18.787], [7.852, 6.661, 17.919], [8.854, 0.111, 21.016], [0.88, 0.11, 20.826], [6.129, 0.11, 20.816], [8.87, 8.333, 17.448], [9.965, 5.364, 21.301], [8.285, 8.108, 12.6], [4.266, 5.012, 15.072], [9.326, 5.256, 17.601], [4.966, 0.514, 16.979], [0.052, 3.606, 17.597], [10.16, 10.086, 15.478], [9.368, 5.164, 15.774], [5.412, 0.27, 15.172], [5.55, 1.934, 14.658], [3.756, 10.119, 14.852], [1.325, 4.06, 18.781], [8.679, 4.526, 14.26], [9.769, 0.538, 14.165], [3.647, 1.888, 17.491], [1.959, 4.919, 16.05], [6.929, 4.226, 14.556], [7.67, 8.441, 14.233], [2.4, 0.814, 14.854], [1.947, 7.513, 15.229], [0.328, 7.629, 12.129]]}, "structure_after_r2SCAN": {"cell_angstrom": [10.5, 10.5, 28.0], "elements": "O O O O Si O Si O O O O O Si O O Si Si Si O Si Si O O O Si O Si O O Si O O O Si O O O O O Si Si O O Si O O O O O Si Si O O O O O O Si Si O Si O O O Si Si O O Si O O Si O O Hf Hf O O O O O O O O O Hf Hf O Hf O Hf Hf Hf Hf O O Hf O Hf O O O O O O O O Hf Hf O Hf Hf Hf O O O Hf O O O O O O Hf O Hf O O O O O O Hf Hf O O O Hf O O O O Hf Hf O O Al O O Al O Al O O Al Al O Al O O Al Al O O", "tags": "10110000110111101011100100001110110111110001000101110100000011100101001011211212112221121211122221221211121222221122222121121111121221211112221211111111111111111111", "positions_angstrom": [[1.964, 6.892, 10.168], [8.443, 6.073, 7.712], [5.56, 3.285, 10.709], [5.107, 9.839, 11.748], [9.724, 2.888, 8.194], [2.887, 0.908, 7.898], [4.263, 3.494, 6.866], [10.034, 6.24, 5.702], [0.773, 9.165, 10.033], [9.915, 1.477, 11.651], [4.219, 4.968, 6.199], [9.186, 6.365, 10.418], [3.654, 1.752, 9.111], [4.433, 7.658, 10.344], [3.017, 1.981, 15.488], [7.697, 0.242, 5.723], [8.555, 1.906, 10.9], [8.454, 5.959, 6.079], [7.213, 1.009, 11.141], [4.002, 3.666, 10.992], [4.243, 8.439, 11.77], [3.634, 6.554, 8.061], [2.22, 6.694, 5.896], [8.063, 3.798, 17.849], [1.938, 1.7, 6.812], [7.77, 4.581, 5.489], [6.352, 8.117, 5.983], [4.83, 7.526, 5.839], [7.384, 4.711, 9.491], [5.953, 0.136, 10.593], [6.524, 5.419, 11.939], [3.028, 2.708, 6.11], [8.924, 8.83, 8.87], [8.801, 5.428, 9.14], [8.655, 2.882, 7.006], [9.019, 1.974, 9.351], [4.606, 7.441, 12.984], [3.914, 3.868, 12.587], [3.07, 2.38, 10.526], [6.375, 2.752, 15.173], [7.491, 9.409, 8.366], [9.236, 10.458, 5.28], [0.541, 7.594, 7.797], [10.333, 1.683, 13.199], [6.641, 9.567, 5.251], [3.904, 3.24, 8.458], [10.012, 4.357, 8.828], [6.657, 9.535, 9.701], [6.643, 8.289, 7.566], [3.466, 6.536, 9.665], [6.847, 4.225, 10.93], [9.692, 2.993, 13.814], [7.672, 0.173, 7.357], [9.163, 8.387, 15.144], [0.144, 10.117, 7.564], [0.609, 8.67, 5.396], [5.844, 3.1, 6.695], [0.024, 8.908, 8.645], [0.727, 7.261, 6.197], [7.322, 1.73, 5.171], [9.282, 6.908, 11.963], [8.098, 3.353, 11.533], [3.732, 5.088, 10.296], [1.306, 0.767, 5.639], [0.179, 10.134, 5.934], [1.419, 8.103, 11.084], [0.671, 2.4, 7.612], [9.334, 5.726, 13.11], [3.73, 6.478, 6.463], [7.495, 7.1, 5.437], [4.924, 0.874, 9.569], [7.357, 3.101, 6.078], [2.298, 5.43, 18.376], [2.397, 0.625, 17.855], [7.35, 6.872, 22.061], [0.536, 5.845, 14.698], [6.68, 9.567, 14.61], [8.497, 1.622, 22.489], [7.067, 8.843, 17.653], [8.824, 3.374, 20.676], [9.737, -0.127, 16.851], [10.041, 8.526, 18.808], [3.247, 5.119, 22.486], [0.85, 3.37, 20.483], [0.81, 8.622, 22.442], [0.792, -0.184, 18.34], [9.038, 1.997, 17.268], [8.499, 8.62, 22.489], [6.29, 3.207, 18.41], [6.098, 3.374, 20.476], [2.657, 3.628, 14.106], [5.546, 5.788, 13.621], [5.896, 7.058, 18.172], [7.35, 3.372, 22.062], [3.253, 8.626, 22.485], [6.057, 8.624, 22.43], [4.689, 8.624, 20.956], [7.7, 2.058, 15.778], [9.941, 8.623, 20.967], [3.252, 1.623, 22.485], [5.208, 5.092, 18.595], [3.569, 3.372, 20.668], [5.427, 3.242, 16.547], [4.349, 6.973, 16.798], [1.967, 8.502, 17.678], [3.573, 6.873, 20.676], [6.822, 6.787, 14.64], [4.689, 1.624, 20.956], [7.352, -0.129, 22.062], [0.808, 1.624, 22.444], [9.94, 1.623, 20.968], [2.102, 3.371, 22.066], [5.966, -0.098, 18.33], [7.374, 1.384, 18.395], [8.822, 6.876, 20.671], [6.052, 5.123, 22.433], [2.102, 6.872, 22.067], [6.099, 6.871, 20.474], [0.851, 6.875, 20.482], [1.399, 9.922, 15.385], [3.572, -0.125, 20.669], [1.355, 4.796, 13.298], [2.64, 8.819, 11.878], [2.107, -0.128, 22.068], [1.501, 1.72, 13.452], [2.974, 8.49, 15.888], [10.248, 5.189, 18.888], [10.154, 1.396, 18.914], [2.908, 3.21, 17.828], [0.805, 5.127, 22.434], [4.895, 8.671, 18.895], [8.495, 5.125, 22.486], [4.686, 5.122, 20.958], [3.687, 4.873, 16.86], [6.056, 1.625, 22.429], [4.832, 1.67, 18.805], [10.358, 6.669, 16.865], [1.039, 6.902, 18.45], [7.844, 6.434, 17.654], [8.825, -0.128, 20.676], [0.851, -0.129, 20.487], [6.1, -0.128, 20.476], [8.847, 8.115, 17.14], [9.936, 5.126, 20.962], [8.204, 7.992, 12.437], [4.221, 4.849, 14.9], [9.248, 5.051, 17.302], [4.934, 0.316, 16.664], [0.025, 3.347, 17.265], [10.16, 9.861, 15.173], [9.293, 4.965, 15.51], [5.373, 0.089, 14.865], [5.508, 1.735, 14.312], [3.734, 9.926, 14.537], [1.279, 3.83, 18.446], [8.622, 4.331, 13.99], [9.765, 0.386, 13.931], [3.624, 1.674, 17.201], [1.896, 4.724, 15.788], [6.873, 4.039, 14.296], [7.607, 8.251, 14.058], [2.394, 0.625, 14.564], [1.886, 7.317, 14.944], [0.292, 7.577, 12.124]]}, "run_times": ["melt and quench of 2 cells with the learned potential PET-MAD, 64 runs (164 atoms): 2,243 to 5,578 s each on 4 vCPUs (AMD EPYC, Intel Xeon).", "r²SCAN relaxation, 128 runs (164 atoms): 92 to 671 s each on 16 vCPUs (AMD EPYC, Intel Xeon).", "HSE06 single point, 4 runs (164 atoms): 344 to 856 s each on 16 vCPUs (AMD EPYC, Intel Xeon)."]}